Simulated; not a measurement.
{"formula": "MgMoO4", "space_group": "C2/m", "property": "relaxed structure and ground state", "method": {"name": "rVV10", "program": "VASP 6.6.1", "in_general": "The crystal is relaxed with density functional theory in VASP, a plane-wave PAW code, using rVV10, a nonlocal van der Waals functional, with spin. DFT starts from a learned potential's guess (PET-MAD or PET-OMat) where that lies near the starting structure, and from the starting structure too where the guess goes far. A few collinear magnetic orders are tried wherever a moment survives, and the relaxation keeps the starting symmetry unless such an order lowers it. All this is at 0 K, for perfectly ordered crystals, without zero-point energy, spin–orbit coupling or a Hubbard U. VASP gives the energies, forces and stresses, and our own optimiser moves the atoms and the cell, with the stress corrected for the finite cutoff."}, "values": {"volume_Å3_per_atom": 13.74, "density_g_per_cm3": 3.71, "formation_energy_eV_per_atom": -2.498, "band_gap_eV": 3.54, "least_direct_gap_eV": 3.56, "magnetic_order": "none"}, "structure": {"cell": {"a": 10.378, "b": 9.365, "c": 7.095, "beta": 107.03}, "sites": [["Mg", "4g", 0, 0.1792, 0], ["Mg", "4i", 0.2013, 0, 0.3583], ["Mo", "4h", 0, 0.2505, 0.5], ["Mo", "4i", 0.2711, 0, 0.9066], ["O", "4i", 0.1402, 0, 0.0391], ["O", "4i", 0.201, 0, 0.6459], ["O", "8j", 0.0426, 0.1527, 0.3038], ["O", "8j", 0.1335, 0.3432, 0.0248], ["O", "8j", 0.1425, 0.3563, 0.6101]], "relaxed_in": "rVV10", "starting_structure": "a measured one from the Crystallography Open Database", "before_relaxation": {"space_group": "C2/m", "cell": {"a": 10.157, "b": 9.246, "c": 7.03, "beta": 105.9}, "sites": [["Mg", "4g", 0, 0.1766, 0], ["Mg", "4i", 0.1986, 0, 0.3593], ["Mo", "4h", 0, 0.2534, 0.5], ["Mo", "4i", 0.2712, 0, 0.9047], ["O", "4i", 0.1393, 0, 0.0383], ["O", "4i", 0.2003, 0, 0.6318], ["O", "8j", 0.0387, 0.1513, 0.3036], ["O", "8j", 0.1309, 0.3482, 0.0225], ["O", "8j", 0.1342, 0.3573, 0.6113]]}}, "measured": ["Measured at 293 K: a = 10.157 Å, b = 9.246 Å, c = 7.030 Å and β = 105.90° (Gemmi et al., Journal of Applied Crystallography, 2015; COD 2300504). The relaxed volume is 3.8% larger. In the measured cell, the relaxed fractional coordinates put every atom within 0.10 Å of its measured place."], "notes_on_the_results": {"notes": ["Relaxed MgMoO₄: space group C2/m, 24 atoms in the primitive cell, 13.74 Å³ per atom, 3.71 g/cm³", "Neighbours: Mg1 and Mg2 have 6 O at 2.04 to 2.18 Å [MgO₆ octahedron, angles 80 to 99°]. Mo1 and Mo2 have 4 O at 1.76 to 1.86 Å [MoO₄ tetrahedron, angles 105 to 120°]. O1 has 1 Mo at 1.86 Å and 3 Mg (1 at 2.17 and 2 at 2.18 Å). O2, O4 and O5 have 1 Mo at 1.76 to 1.78 Å and 1 Mg at 2.04 to 2.07 Å. O3 has 1 Mo at 1.83 Å and 2 Mg at 2.08 and 2.13 Å. The shortest Mg–Mg distance is 3.25 Å and Mg–Mo 3.48 Å.", "Formation energy: −2.498 eV per atom, from hcp Mg (space group P6_3/mmc), bcc Mo (space group Im-3m) and O₂ molecules.", "Magnetism: no moments survive from a start with parallel spins.", "Band gap (rVV10): 3.54 eV, indirect, from the zone-boundary point k = (1, 0, 0) to Γ. The least direct gap is 3.56 eV, at Γ. Here k is in the reciprocal axes of the conventional cell."]}, "run_times": {"this_calculation": ["VASP, rVV10 single point, 2 runs (24 atoms): 1.7 min (18 k-points, spin-polarised, light settings) and 3.1 min (75 k-points) on 32 vCPUs (AMD EPYC).", "The learned potential PET-OMat, finite-difference Hessian to precondition DFT's relaxation (24 atoms): 14 s on 4 vCPUs (AMD EPYC).", "VASP, rVV10 relaxation (24 atoms, 18 k-points, 4 steps): 2.9 min on 32 vCPUs (AMD EPYC).", "VASP, rVV10 single point with band energies (24 atoms, 36 k-points, bands at 147 k-points): 8.3 min on 32 vCPUs (AMD EPYC).", "Together these used 8.6 vCPU-hours."]}}